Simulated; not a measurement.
{"formula": "Sc3In", "space_group": "Pm-3m", "property": "magnetic moments under pressure", "method": {"name": "r²SCAN, from cells of slightly less and more volume with the shape and atoms relaxed, at 0 K", "program": "dft", "known_error": "In our tests of r²SCAN on three strongly magnetic metals, the net moment's fall with pressure was within 12% of the measured one in two of them, but three times too small in YFe₂, and in 29 crystals whose d ln m/d ln V was 1 or more, another meta-GGA found no magnetic order in half, and typically differed by a factor of two in the rest."}, "notes": ["The remaining notes are on the crystal's structure and ground state.", "A real form can lie above another if it is made at high pressure or temperature. DFT can also misrank two forms, as r²SCAN puts rutile above anatase, and hcp Co above bcc.", "r²SCAN can give a metal moments that are too large, or that the real one lacks, and can choose the wrong order."], "values": {"log_moment_slope_with_log_volume": 0.14, "hydrostatic_bulk_modulus_GPa": 65.6}, "structure": {"cell": {"a": 4.525}, "sites": [["Sc", "3c", 0, 0.5, 0.5], ["In", "1a", 0, 0, 0]], "relaxed_in": "r²SCAN", "starting_structure": "a calculated one from the Materials Project"}, "ground_state": {"method": "r²SCAN", "program": "dft", "energy_above_hull_meV_per_atom": 17, "magnetic_order": "ferromagnetic"}, "notes_on_the_results": {"notes": ["With 2% less and more volume (steps of 0.02 in ln V), and the shape and atoms relaxed, in the same magnetic order, the pressure changes by +1.36 and −1.26 GPa, which is a bulk modulus of 65.6 GPa.", "The integral of the spin density's size, which is 0.53 μB per atom, changes by −0.28% when squeezed and by +0.29% when stretched, so d ln m/d ln V is 0.14. The net moment changes by −0.001 and +0.001 μB per formula unit.", "The remaining notes are on the crystal's structure and ground state.", "The crystal lies 17 meV per atom above another structure of this formula, a measured one (COD 2310365) in space group P6_3/mmc."]}, "run_times": {"this_property": ["r²SCAN relaxation in a fixed cell, 3 runs (4 atoms, 2,916 k-points, spin-polarised, 1 step): 8 to 9 s each on 16 vCPUs (AMD EPYC), summing to 26 s."]}}